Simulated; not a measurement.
{"formula": "TiNbPtAl", "space_group": "Pmmm", "property": "electric field gradients and quadrupole couplings", "method": {"name": "r²SCAN", "program": "dft", "known_error": "These runs use's own PAW data, which differ from the ground state's."}, "notes": ["The gradients are for atoms at rest. Vzz is the tensor's principal value of largest size. A coupling is the size of eQVzz/h, for the isotope's tabulated quadrupole moment Q (Stone, IAEA, INDC(NDS)-0833, 2021).", "Spin–orbit coupling is left out, which can move the gradients at and beside Pt. In our tests it moved some heavy elements' by next to nothing, and Bi's in Bi₂Se₃ by over half.", "We haven't compared a gradient at Pt with measurement, so the known error doesn't cover it."], "caution": "Some of these results are doubtful; see the notes after them.", "values": {"sites": {"Ti": {"Vzz_1e21_V_per_m2": 1.82, "asymmetry": 0.26, "isotope": "49Ti", "quadrupole_coupling_size_MHz": 10.9, "highest_NQR_line_MHz": 2.31}, "Nb": {"Vzz_1e21_V_per_m2": -2.04, "asymmetry": 0.89, "isotope": "93Nb", "quadrupole_coupling_size_MHz": 15.8, "highest_NQR_line_MHz": 2.46}, "Pt": {"Vzz_1e21_V_per_m2": 21.2, "asymmetry": 0.63, "Vzz_axis": "along a"}, "Al": {"Vzz_1e21_V_per_m2": -2.0, "asymmetry": 0.31, "isotope": "27Al", "quadrupole_coupling_size_MHz": 7.07, "highest_NQR_line_MHz": 2.08}}}, "structure": {"cell": {"a": 3.728, "b": 4.073, "c": 4.181}, "sites": [["Ti", "1a", 0, 0, 0], ["Nb", "1f", 0.5, 0.5, 0], ["Pt", "1d", 0.5, 0, 0.5], ["Al", "1g", 0, 0.5, 0.5]], "relaxed_in": "r²SCAN", "starting_structure": "a calculated one from the Alexandria database"}, "ground_state": {"method": "r²SCAN", "program": "dft", "energy_above_hull_meV_per_atom": 95, "magnetic_order": "none"}, "notes_on_the_results": {"notes": ["By Löwdin's projections in the DFT code, Pt's d orbitals hold 8.88 electrons, and dxy + dx²−y² − (dxz + dyz)/2 − dz² is −0.08, with z along the axis of Vzz. These counts move charge from anions to cations, so they compare only between sites with like neighbours, and to about 0.03 electron. A positive imbalance makes Vzz more positive, but uneven p orbitals, which aren't counted, often outweigh it.", "The gradient at Pt is what is left of large parts that cancel.", "At Ti, Nb and Al, a coarser mesh of k-points may change the gradient by up to a quarter, or by 0.04 × 10²¹ V/m² where it is small.", "Where the asymmetry is near 1, Vzz's sign and axis say little."]}, "run_times": {"this_property": ["r²SCAN single point with electric field gradients (4 atoms, 15,162 k-points): 2.8 min on 4 vCPUs (Intel Xeon).", "r²SCAN single point with electric field gradients on a coarser k-mesh as a check (4 atoms, 6,240 k-points): 97 s on 4 vCPUs (Intel Xeon).", "r²SCAN single point (4 atoms, 3,168 k-points): 30 s on 4 vCPUs (AMD EPYC).", "Together these used 20 vCPU-minutes."]}}